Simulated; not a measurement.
{"formula": "Hf2ZrTiN4", "space_group": "P2/m", "property": "Bader charges", "method": {"name": "r²SCAN, with Bader's analysis of the density", "program": "our DFT code", "known_error": "In our tests on over 100 crystals, our DFT code's and VASP's mean charges of an element differed by 0.01 e in the median, and by about 0.3 e at most, in perchlorates, where our DFT code's match a calculation with all the electrons."}, "notes": ["Sites are numbered by element in the order of the structure's list, and are given only where an element's atoms differ by 0.05 e or more.", "A Bader charge is not an oxidation state: in a salt it's usually smaller, and in an alloy it also counts how the atoms share the space.", "Our own script averages the atoms' charges, and gives any maximum of the density on a bond between two like atoms of a non-metal or metalloid to those atoms.", "Electrons between the atoms, as in an electride, count as an atom's unless the density has a maximum there.", "The values leave out spin–orbit coupling."], "structure": {"cell": {"a": 5.484, "b": 3.175, "c": 5.491, "beta": 109.47}, "sites": [["Hf", "1a", 0, 0, 0], ["Hf", "1f", 0, 0.5, 0.5], ["Zr", "1e", 0.5, 0.5, 0], ["Ti", "1g", 0.5, 0, 0.5], ["N", "2m", 0.2455, 0, 0.7428], ["N", "2n", 0.2503, 0.5, 0.2557]], "relaxed_in": "r²SCAN", "starting_structure": "a calculated one from the Alexandria database"}, "values": {"mean_charges_e": {"Hf": 2.11, "Zr": 1.97, "Ti": 1.71, "N": -1.97}, "charges_of_unlike_sites_e": {"Hf1": 2.07, "Hf2": 2.14}, "mean_basin_volumes_Å3": {"Hf": 10.7, "Zr": 11.2, "Ti": 8.8, "N": 12.2}}, "ground_state": {"method": "r²SCAN", "program": "our DFT code", "energy_above_hull_meV_per_atom": 63, "magnetic_order": "none"}, "run_times": {"this_property": ["Our DFT code, r²SCAN single point with Bader charges (8 atoms, 960 k-points): 12 s on 16 vCPUs (AMD EPYC)."]}}